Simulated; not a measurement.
{"formula": "LuNiAl2", "space_group": "Cmcm", "property": "electric field gradients and quadrupole couplings", "method": {"name": "r²SCAN", "program": "our DFT code", "known_error": "In our tests on 74 crystals, 83 quadrupole couplings of various elements lay typically 10% from the measured ones, and within 25% four times in five, though small ones can be far off."}, "notes": ["The gradients are for atoms at rest. Vzz is the tensor's principal value of largest size. A coupling is the size of eQVzz/h, for the isotope's tabulated quadrupole moment Q (Stone, IAEA, INDC(NDS)-0833, 2021).", "Spin–orbit coupling is left out, which can move the gradients at and beside Lu. In our tests it moved some heavy elements' by next to nothing, and Bi's in Bi₂Se₃ by over half.", "The gradient at Ni is less sure than the known error says. In our repeats of gradients over 0.3 × 10²¹ V/m² that passed our other checks, our DFT code's and VASP's sizes differed by over a quarter at 17 of 48 sites of Ni and 12 of 44 of Ir, against 4% of all others."], "caution": "Some of these results are doubtful; see the notes after them.", "values": {"sites": {"Lu": {"Vzz_1e21_V_per_m2": -17.6, "asymmetry": 0.78, "isotope": "175Lu", "quadrupole_coupling_size_MHz": 1486, "highest_NQR_line_MHz": 298}, "Ni": {"Vzz_1e21_V_per_m2": 2.8, "asymmetry": 0.18, "isotope": "61Ni", "quadrupole_coupling_size_MHz": 11.0, "highest_NQR_line_MHz": 5.51}, "Al": {"Vzz_1e21_V_per_m2": 2.02, "asymmetry": 0.16, "Vzz_axis": "along b", "isotope": "27Al", "quadrupole_coupling_size_MHz": 7.16, "highest_NQR_line_MHz": 2.14}}}, "structure": {"cell": {"a": 4.014, "b": 9.84, "c": 6.779}, "sites": [["Lu", "4c", 0, 0.0634, 0.25], ["Ni", "4c", 0, 0.786, 0.25], ["Al", "8f", 0, 0.3467, 0.0536]], "relaxed_in": "r²SCAN", "starting_structure": "a calculated one from the Materials Project"}, "ground_state": {"method": "r²SCAN", "program": "our DFT code", "energy_above_hull_meV_per_atom": 0, "magnetic_order": "none"}, "notes_on_the_results": {"notes": ["By Löwdin's projections, Al's p orbital along the axis of Vzz holds 0.75 electrons, and the two across it 0.83 each on average. These counts move charge from anions to cations, so they compare only between sites with like neighbours, and to about 0.03 electron. In our tests an imbalance of under 0.2 electron followed the gradient poorly.", "At Lu and Ni, a coarser mesh of k-points may change the gradient by up to a quarter, or by 0.04 × 10²¹ V/m² where it is small."]}, "run_times": {"this_property": ["Our DFT code, r²SCAN single point with electric field gradients, 2 runs (8 atoms): 16 s (1,536 k-points) and 22 s (2,880 k-points) on 16 vCPUs (AMD EPYC).", "Our DFT code, r²SCAN single point (8 atoms, 750 k-points): 44 s on 4 vCPUs (AMD EPYC).", "Together these used 13 vCPU-minutes."]}}